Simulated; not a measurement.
{"formula": "Na2BeS2", "space_group": "Ibam", "property": "Bader charges", "method": {"name": "r²SCAN, with Bader's analysis of the density", "program": "our DFT code", "known_error": "In our tests on over 100 crystals, our DFT code's and VASP's mean charges of an element differed by 0.01 e in the median, and by about 0.3 e at most, in perchlorates, where our DFT code's match a calculation with all the electrons."}, "notes": ["A Bader charge is not an oxidation state: in a salt it's usually smaller, and in an alloy it also counts how the atoms share the space.", "Our own script averages the atoms' charges, and gives any maximum of the density on a bond between two like atoms of a non-metal or metalloid to those atoms.", "The remaining notes are on the crystal's structure and ground state.", "The gap in r²SCAN is typically 20 to 30% too narrow, by our tests."], "structure": {"cell": {"a": 5.966, "b": 11.165, "c": 5.499}, "sites": [["Na", "8j", 0.1674, 0.3555, 0], ["Be", "4a", 0, 0, 0.25], ["S", "8j", 0.1927, 0.1047, 0]], "relaxed_in": "r²SCAN", "starting_structure": "a calculated one, made by putting other elements into a structure from the Materials Project or the Crystallography Open Database and relaxing it with the learned potential PET-OMat"}, "values": {"mean_charges_e": {"Na": 0.86, "Be": 1.67, "S": -1.69}, "mean_basin_volumes_Å3": {"Na": 9.4, "Be": 2.0, "S": 35.4}}, "ground_state": {"method": "r²SCAN", "program": "our DFT code", "energy_above_hull_meV_per_atom": 0, "magnetic_order": "none"}, "run_times": {"this_property": ["Our DFT code, r²SCAN single point with Bader charges (10 atoms, 240 k-points): 21 s on 4 vCPUs (Intel Xeon)."]}}